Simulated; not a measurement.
{"formula": "CsYbBr3", "space_group": "Pm-3m", "property": "electric field gradients and quadrupole couplings", "method": {"name": "r²SCAN+rVV10", "program": "dft", "known_error": "In our tests on 74 crystals, 83 quadrupole couplings of various elements lay typically 10% from the measured ones, and within 25% four times in five, though small ones can be far off."}, "notes": ["The gradients are for atoms at rest. Vzz is the tensor's principal value of largest size. A coupling is the size of eQVzz/h, for the isotope's tabulated quadrupole moment Q (Stone, IAEA, INDC(NDS)-0833, 2021).", "Spin–orbit coupling is left out, which can move the gradients at and beside Yb. In our tests it moved some heavy elements' by next to nothing, and Bi's in Bi₂Se₃ by over half.", "The remaining notes are on the crystal's structure and ground state.", "r²SCAN binds trivalent Yb too weakly, by about 0.6 eV for each Yb atom beyond its usual error, and divalent YbCl₂ by 0.4, in our tests against measurement.", "r²SCAN puts ytterbium's filled 4f states too high, so the real gap may be much wider than r²SCAN's.", "With spin–orbit coupling a gap in r²SCAN+rVV10 is usually too narrow, so it needn't be nearer the real one than the gap without."], "values": {"sites": {"Cs": {"Vzz_1e21_V_per_m2": 0.0}, "Yb": {"Vzz_1e21_V_per_m2": 0.0}, "Br": {"Vzz_1e21_V_per_m2": 7.45, "asymmetry": 0.0, "Vzz_axis": "along ⟨100⟩ (towards a neighbouring Yb)", "isotope": "79Br", "quadrupole_coupling_size_MHz": 55.6, "highest_NQR_line_MHz": 27.8}}}, "structure": {"cell": {"a": 5.651}, "sites": [["Cs", "1a", 0, 0, 0], ["Yb", "1b", 0.5, 0.5, 0.5], ["Br", "3c", 0, 0.5, 0.5]], "relaxed_in": "r²SCAN+rVV10", "starting_structure": "a calculated one from the Materials Project"}, "ground_state": {"method": "r²SCAN+rVV10", "program": "dft", "energy_above_hull_meV_per_atom": 0, "magnetic_order": "none"}, "notes_on_the_results": {"notes": ["Among the atoms of Br, Vzz lies along 3 different directions.", "By Löwdin's projections, Br's p orbital along the axis of Vzz holds 1.77 electrons, and the two across it 1.81 each on average. These counts move charge from anions to cations, so they compare only between sites with like neighbours, and to about 0.03 electron. In our tests an imbalance of under 0.2 electron followed the gradient poorly."]}, "run_times": {"this_property": ["r²SCAN+rVV10 single point with electric field gradients (5 atoms, 256 k-points): 7 s on 4 vCPUs (AMD EPYC).", "r²SCAN+rVV10 single point (5 atoms, 256 k-points): 8 s on 4 vCPUs (AMD EPYC).", "Together these used 60 vCPU-seconds."]}}